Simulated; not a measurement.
{"formula": "Cs2TlIBr2", "space_group": "I4/mmm", "property": "effective masses", "method": {"name": "r²SCAN+rVV10 without spin–orbit coupling or phonons, as the bare bands' conductivity masses, averaged over each edge's carriers at 300 K", "program": "The DFT code and BoltzTraP2 26.3.1", "known_error": "Without spin–orbit coupling, masses in compounds of Tl, Pb, Bi, Po or At can be far off, and in our tests on two lead chalcogenides were about four times the measured ones or more."}, "notes": ["A carrier's mass is the harmonic mean over directions.", "The distance to the next band is the least at one k-point, among the states within 0.1 eV of the edge.", "Spin–orbit coupling on its heavy atoms can change the masses markedly.", "Values are capped at 50 mₑ. A heavier mass is only rough, and the interpolation's noise can make it far too light.", "Coordinates of k are in the reciprocal axes of the conventional cell.", "The remaining notes are on the crystal's structure and ground state.", "Without spin–orbit coupling, the gap in r²SCAN+rVV10 of a halide of Tl or Pb is typically about 10% too narrow.", "With spin–orbit coupling a gap in r²SCAN+rVV10 is usually too narrow, so it needn't be nearer the real one than the gap without."], "values": {"electron_mass_mₑ": 0.4, "electron_masses_by_direction_mₑ": {"in the ab plane": 0.26, "along c": "over 50"}, "electron_density_of_states_mass_mₑ": 1.6, "effective_density_of_conduction_states_at_300_K_per_cm3": 5.2e+19, "conduction_bottom_at": "zone-boundary point k = (0.5, 0, 0.5)", "distance_to_the_next_conduction_band_eV": 0.83, "hole_mass_mₑ": 0.58, "hole_masses_by_direction_mₑ": {"in the ab plane": 0.39, "along c": "over 50"}, "hole_density_of_states_mass_mₑ": 2.0, "effective_density_of_valence_states_at_300_K_per_cm3": 7.3e+19, "valence_top_at": "zone-boundary point k = (0.5, 0, 0.5)", "distance_to_the_next_valence_band_eV": 0.82}, "structure": {"cell": {"a": 5.027, "c": 21.482}, "sites": [["Cs", "4e", 0, 0, 0.3283], ["Tl", "2a", 0, 0, 0], ["I", "2b", 0, 0, 0.5], ["Br", "4e", 0, 0, 0.1583]], "relaxed_in": "r²SCAN+rVV10", "starting_structure": "a calculated one, made by putting other elements into a structure from the Materials Project or the Crystallography Open Database and relaxing it with the learned potential PET-OMat"}, "ground_state": {"method": "r²SCAN+rVV10", "program": "dft", "energy_above_hull_meV_per_atom": 51, "magnetic_order": "none"}, "notes_on_the_results": {"notes": ["Electrons, whose edge lies at the zone-boundary point k = (0.5, 0, 0.5): 0.26 mₑ in the ab plane and over 33000 along c, with a harmonic mean of 0.40. Their density-of-states mass, with all bands and valleys, is 1.62 mₑ. At the edge's own wavevector, the next band lies 0.92 eV higher. Among the states within 0.1 eV of the edge, that vertical distance falls to about 0.83 eV.", "Holes, whose edge lies at the zone-boundary point k = (0.5, 0, 0.5): 0.39 mₑ in the ab plane and 610 along c, with a harmonic mean of 0.58. Their density-of-states mass, with all bands and valleys, is 2.04 mₑ. At the edge's own wavevector, the next band lies 0.88 eV lower. Among the states within 0.1 eV of the edge, that vertical distance falls to about 0.82 eV."]}, "run_times": {"this_property": ["r²SCAN+rVV10 single point with band energies (6 atoms, 75 k-points, bands at 30 k-points): 12 s on 4 vCPUs (Intel Xeon).", "r²SCAN+rVV10 single point with band energies, 5 runs (6 atoms, 75 k-points): from 9 s (bands at 115 k-points) to 17 s (bands at 320 k-points) on 16 vCPUs (Intel Xeon), summing to 60 s.", "BoltzTraP2, band interpolation and Boltzmann transport (6 atoms, 2 bands, 634 irreducible k-points): 14 s on 4 vCPUs (AMD EPYC).", "Together these used 18 vCPU-minutes."]}}